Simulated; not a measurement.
{"material": "amorphous Al₆₄Na₂₆Si₁₀ oxide", "nominal_atomic_percent": {"Al": 27.95, "Na": 11.35, "O": 56.33, "Si": 4.37}, "how_its_cells_were_made": "The learned potential PET-MAD-S 1.6 cooled 6 melts of about 99 atoms (starting temperature 3300 to 3900 K) at 73 to 86 K/ps, with its pressure corrected to DFT's, to 45% of their starting temperature, and then to 300 K in a few ps. VASP, in r²SCAN+rVV10 without spin, then relaxed each glass's atoms and volume at 0 K. Springs kept the hot anions from pairing. So fast a quench leaves more disorder than a real glass has, and the composition may really crystallise or unmix.", "cell": "Number 4 of 6. One cell's values scatter about the glass's.", "atoms_in_the_cell": {"Al": 29, "Na": 11, "O": 57, "Si": 4}, "structure": {"method": "A learned potential's quench, last relaxed in r²SCAN+rVV10 by our DFT code.", "cubic_cell_side_angstrom": 10.728, "positions_angstrom": {"Al": [[3.03, 6.53, 0.68], [7.11, 2.1, 0.31], [4.51, 0.69, 1.29], [3.4, 2.22, 4.05], [5.94, 2.68, 6.04], [1.68, 3.31, 8.32], [6.16, 4.0, 8.84], [1.22, 10.25, 7.51], [1.47, 6.95, 3.2], [8.32, 2.65, 4.52], [7.11, 0.28, 2.67], [0.54, 1.68, 5.62], [6.15, 5.2, 5.05], [9.41, 7.53, 0.28], [7.3, 9.81, 10.53], [8.2, 7.66, 5.28], [9.91, 3.4, 7.21], [9.08, 9.07, 8.23], [2.49, 1.01, 10.0], [2.81, 7.83, 7.86], [1.58, 1.03, 2.37], [7.3, 10.43, 5.98], [9.44, 2.49, 2.18], [8.24, 5.97, 7.25], [7.66, 1.37, 8.17], [3.96, 5.1, 7.36], [9.43, 5.64, 2.84], [1.7, 9.52, 4.88], [1.27, 9.3, 1.45]], "Na": [[6.42, 5.64, 1.22], [9.58, 9.07, 3.18], [1.57, 4.43, 4.91], [10.26, 1.32, 9.96], [0.22, 6.92, 6.2], [1.27, 4.07, 1.12], [4.02, 3.51, 10.71], [8.87, 4.48, 10.11], [4.69, 0.12, 8.35], [5.75, 7.01, 8.74], [4.46, 8.37, 3.09]], "O": [[8.02, 9.32, 4.89], [4.29, 9.67, 1.17], [7.06, 6.42, 5.9], [0.31, 4.41, 8.76], [8.99, 3.9, 3.15], [6.92, 3.65, 4.82], [1.68, 0.13, 0.64], [3.6, 5.15, 1.65], [4.63, 7.2, 0.36], [8.85, 7.7, 7.06], [7.32, 0.76, 9.86], [5.57, 10.13, 6.29], [10.07, 6.56, 9.71], [2.53, 4.19, 7.09], [10.58, 9.86, 8.46], [7.31, 5.31, 8.52], [0.47, 5.6, 2.79], [3.73, 3.86, 3.91], [4.59, 4.7, 8.93], [9.02, 6.82, 4.05], [3.28, 8.63, 9.44], [8.9, 2.54, 8.33], [1.72, 2.02, 4.37], [1.84, 5.79, 10.42], [6.2, 2.44, 7.84], [8.0, 10.4, 7.6], [0.67, 10.7, 5.82], [8.77, 2.47, 0.62], [6.42, 3.58, 10.52], [3.41, 9.99, 4.59], [9.78, 2.59, 5.48], [0.68, 2.35, 7.24], [2.95, 6.33, 3.93], [8.45, 8.63, 9.86], [4.59, 1.6, 5.22], [6.13, 1.37, 1.61], [2.38, 0.46, 8.37], [2.23, 7.77, 1.74], [1.92, 2.66, 9.93], [4.06, 6.83, 7.25], [5.47, 5.79, 3.52], [3.36, 1.43, 2.45], [8.7, 6.25, 1.3], [9.52, 5.0, 6.65], [8.43, 1.36, 3.22], [4.17, 1.2, 10.42], [1.39, 6.81, 8.07], [0.39, 2.2, 2.0], [2.13, 8.96, 6.71], [10.46, 8.59, 1.14], [7.6, 9.82, 1.52], [1.22, 10.18, 3.05], [7.33, 1.45, 5.74], [5.16, 4.36, 6.26], [0.9, 8.04, 4.39], [5.82, 9.2, 9.8], [5.79, 10.5, 3.71]], "Si": [[3.95, 5.28, 3.23], [0.73, 5.93, 9.23], [4.8, 10.66, 4.98], [4.46, 8.75, 10.56]]}}, "density": {"method": "The volume that VASP's r²SCAN+rVV10 gave after the learned potential's quench.", "known_error": "It was 4% from the measured density (root mean square) in 45 oxide glasses and dense films.", "g_per_cm3": 2.77}, "thermal_conductivity": {"method": "Calculated by the harmonic theory of Allen and Feldman, in r²SCAN+rVV10 without spin, by our plane-wave PAW DFT code. That relaxed the cell's atoms again at its volume, to 0.003 eV/Å, and found its force constants by perturbation theory, at 500 eV and Γ. They were interpolated to 4×4×4 wavevectors, with the long-ranged forces of the Born charges. A mode's diffusivity sums its couplings to the others by the heat flux, and we gave that sum's delta function a Gaussian's standard deviation of 1.3 meV, which is four spacings of the lower half of the modes. The modes have Bose–Einstein statistics, and the structure is frozen at every temperature. Anharmonicity, the long free paths of sound waves, any electrons' heat and a film's interfaces are left out.", "known_error": "It usually reads low, and it failed its check on films. For about 55 bulk oxide glasses at room temperature, it gave a median 0.8 of the measured value, and 0.65 to 1.1 for eight in ten. About a quarter of those were measured as diffusivities, which we multiplied by our own heat capacities. For 19 oxide and nitride films the median was 0.8 too, but that range was 0.5 to 1.6, and it predicted the changes between one laboratory's films no better than assuming none. In–Zn and In–Ga–Zn oxides read 0.45 to 0.75, and no oxide of Hf or Zr could be checked. Other temperatures are nearly unchecked, and the cold values can be much lower still, as Si₃N₄'s was at 100 K.", "at_300_k_w_per_m_k": 1.15, "along_x_y_and_z_at_300_k_w_per_m_k": [1.14, 1.21, 1.09], "by_temperature_w_per_m_k": {"100 K": 0.526, "150 K": 0.77, "200 K": 0.94, "250 K": 1.06, "300 K": 1.15, "400 K": 1.26, "500 K": 1.33, "600 K": 1.37}}, "dielectric_response": {"method": "Perturbation theory in r²SCAN+rVV10 by our DFT code, on a shifted 2×2×2 mesh, with the ions' part from the harmonic modes at Γ. One soft mode can dominate that part in a cell.", "known_error": "These weren't themselves checked against measurements. In 356 oxide cells both constants were a median 2% above those of a method in VASP, whose static constant erred by about 25% against measured oxides. That one was 1.6 to 1.8 times too high for five of nine films with much La or Zr, and only 0.4 to 0.6 of the four highest measured constants, those of Nb₂O₅, SrTa₂O₆, LaLuO₃ and a bismuth borate.", "electronic_dielectric_constant": 2.53, "static_dielectric_constant": 8.52, "mean_born_charges_e": {"Al": 2.59, "Na": 1.09, "O": -1.74, "Si": 2.97}}, "run_times": ["r²SCAN+rVV10 relaxation, perturbation theory with a field and Allen–Feldman sums in our DFT code (101 atoms): 433 s on 16 vCPUs (AMD EPYC)."]}